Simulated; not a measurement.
{"formula": "BaPdScTe3", "space_group": "P2_1/m", "property": "band gap", "method": {"name": "HSE06, without phonons or spin–orbit coupling, but for the values that name the coupling", "program": "dft", "known_error": "In our tests HSE06 closed several narrow gaps, of up to 0.3 eV, and an optical one of 0.75 eV. A zero can also be false where the real crystal has a lower symmetry."}, "notes": ["The calculation keeps the crystal's symmetry, so it could miss a gap that needs orbitals or charges to order, or atoms to pair."], "values": {"band_gap_eV": 0.0, "band_gap_with_spin_orbit_eV": 0.0}, "structure": {"cell": {"a": 8.861, "b": 4.348, "c": 9.843, "beta": 105.82}, "sites": [["Ba", "2e", 0.1967, 0.25, 0.2551], ["Pd", "2e", 0.082, 0.25, 0.5826], ["Sc", "2e", 0.6798, 0.25, 0.1522], ["Te", "2e", 0.1107, 0.25, 0.8758], ["Te", "2e", 0.5462, 0.25, 0.841], ["Te", "2e", 0.7654, 0.25, 0.4576]], "relaxed_in": "r²SCAN+rVV10", "starting_structure": "a calculated one from the Alexandria database"}, "ground_state": {"method": "r²SCAN+rVV10", "program": "dft", "energy_above_hull_meV_per_atom": 58, "band_gap_eV": 0.0, "band_gap_with_spin_orbit_eV": 0.0, "magnetic_order": "none"}, "notes_on_the_results": {"notes": ["When HSE06 is made self-consistent with spin–orbit coupling, there is still no gap."]}, "run_times": {"this_property": ["HSE06 single point with band energies (12 atoms, 48 k-points, bands at 9 k-points): 50 s on 16 vCPUs (AMD EPYC).", "HSE06 single point (12 atoms, 48 k-points): 38 s on 16 vCPUs (AMD EPYC).", "r²SCAN+SOC single point with band energies (12 atoms, 80 k-points, with a search for the band edges over many further k-points): 32 s on 16 vCPUs (AMD EPYC).", "HSE06+SOC single point with band energies (12 atoms, 48 k-points, bands at 3 k-points): 7.8 min on 16 vCPUs (AMD EPYC).", "r²SCAN single point (12 atoms, 24 k-points): 12 s on 4 vCPUs (AMD EPYC).", "r²SCAN single point (12 atoms, 240 k-points): 17 s on 16 vCPUs (AMD EPYC).", "r²SCAN single point with band energies (12 atoms, 144 k-points, bands at 195 k-points): 22 s on 16 vCPUs (AMD EPYC).", "Together these used 2.8 vCPU-hours."]}}